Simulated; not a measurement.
{"formula": "Ba2RuCuN", "space_group": "P4/mmm", "property": "plasma frequency and Fermi velocity", "method": {"name": "r²SCAN+rVV10", "program": "The DFT code and BoltzTraP2 26.3.1", "known_error": "In our tests on 28 metals, its plasma frequencies missed the measured ones by 13% in the median and were mostly too high, most of all in the magnets Fe and FeSn, at 1.7 and 2.6 times the measured."}, "notes": ["BoltzTraP2 interpolated the bands from 165 irreducible k-points. The sums over the Fermi surface are at 300 K, without spin–orbit coupling. The plasma frequency is Drude's, unscreened. All electrons are taken to have one mean free path λ, which isn't calculated. Correlations that make electrons heavier are left out."], "structure": {"cell": {"a": 5.673, "c": 3.773}, "sites": [["Ba", "2e", 0, 0.5, 0.5], ["Ru", "1a", 0, 0, 0], ["Cu", "1c", 0.5, 0.5, 0], ["N", "1b", 0, 0, 0.5]], "relaxed_in": "r²SCAN+rVV10", "starting_structure": "a calculated one from the Alexandria database"}, "values": {"plasma_frequency_eV": 4.08, "rms_fermi_velocity_1e5_m_per_s": 6.11, "resistivity_times_mean_free_path_1e-16_ohm_m2": 19.1, "lowest_plasma_frequency_eV": 2.46, "highest_plasma_frequency_eV": 6.14, "resistivity_times_mean_free_path_along_best_axis_1e-16_ohm_m2": 9.16, "resistivity_times_mean_free_path_along_worst_axis_1e-16_ohm_m2": 42.0}, "ground_state": {"method": "r²SCAN+rVV10", "program": "dft", "energy_above_hull_meV_per_atom": 133, "magnetic_order": "none"}, "notes_on_the_results": {"notes": ["The plasma frequency is 2.46 eV in the ab plane and 6.14 along c, with a root mean square of 4.08. On their own k-mesh, these sums have 0.41 states per eV and atom at the Fermi level.", "The resistivity times λ is 42.0 × 10⁻¹⁶ Ω m² in the ab plane and 9.16 along c, with a harmonic mean of 19.1."]}, "run_times": {"this_property": ["r²SCAN+rVV10 single point with band energies, 2 runs (5 atoms, 350 k-points): 11 s (bands at 165 k-points) and 16 s (bands at 70 k-points) on 4 vCPUs (AMD EPYC).", "r²SCAN+rVV10 single point with band energies (5 atoms, 350 k-points, bands at 320 k-points): 9 s on 16 vCPUs (AMD EPYC).", "BoltzTraP2, band interpolation and Boltzmann transport, 2 runs (5 atoms, 5 bands): 5 s (70 irreducible k-points) and 5 s (165 irreducible k-points) on 4 vCPUs (Intel Xeon).", "Together these used 4.9 vCPU-minutes."]}}